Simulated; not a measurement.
{"material": "amorphous Sb₅₉S₂₉Te₁₂", "nominal_atomic_percent": {"S": 29.0, "Sb": 59.0, "Te": 12.0}, "how_its_cells_were_made": "A learned potential (a NEP) cooled 6 melts of about 100 atoms (starting temperature 1200 K) at 0.7 to 2.1 K/ps, under 0.3 GPa, and another, PET-MAD, annealed them. VASP, in r²SCAN+rVV10 without spin, then relaxed each glass's atoms and volume at 0 K. The melts were cooled under a load, which was chosen to bring six trial glasses near their measured densities. So fast a quench leaves more disorder than a real glass has, and the composition may really crystallise or unmix.", "cell": "Number 4 of 6. One cell's values scatter about the glass's.", "atoms_in_the_cell": {"S": 29, "Sb": 60, "Te": 12}, "structure": {"method": "A learned potential's quench, last relaxed in r²SCAN+rVV10 by our DFT code.", "cubic_cell_side_angstrom": 14.629, "positions_angstrom": {"S": [[12.96, 1.38, 12.42], [9.43, 13.42, 8.13], [6.37, 3.53, 7.65], [4.11, 4.16, 1.72], [10.48, 6.9, 2.35], [5.07, 1.04, 2.58], [1.57, 6.99, 9.75], [0.58, 6.6, 13.19], [8.18, 7.97, 14.42], [7.2, 3.46, 11.32], [2.65, 1.52, 14.58], [13.22, 8.86, 10.47], [10.11, 13.75, 0.02], [7.83, 7.05, 6.88], [10.14, 9.47, 11.82], [14.18, 11.46, 1.57], [5.94, 6.62, 9.98], [5.77, 5.58, 13.78], [8.94, 1.69, 2.02], [11.3, 6.3, 5.77], [5.58, 13.81, 7.99], [12.7, 8.71, 14.55], [0.98, 8.07, 2.05], [14.48, 3.26, 0.95], [1.8, 13.86, 2.99], [5.37, 11.84, 2.55], [14.03, 11.78, 8.38], [11.47, 3.8, 2.44], [8.52, 4.38, 4.6]], "Sb": [[8.46, 12.57, 6.01], [1.54, 9.38, 8.84], [8.63, 13.9, 2.05], [4.58, 5.39, 8.19], [7.35, 8.31, 3.86], [9.37, 5.1, 6.81], [12.71, 0.12, 2.28], [13.81, 6.83, 3.24], [3.22, 6.04, 2.96], [4.57, 14.18, 4.49], [10.72, 13.21, 4.05], [11.39, 3.15, 11.45], [5.58, 13.56, 14.34], [5.33, 3.28, 12.93], [3.93, 8.36, 7.53], [12.25, 11.18, 0.06], [0.87, 2.68, 11.42], [8.29, 0.94, 8.65], [0.5, 13.73, 0.97], [2.73, 6.87, 11.88], [13.55, 4.16, 7.73], [3.25, 9.33, 4.88], [6.32, 3.45, 5.18], [3.17, 12.04, 13.85], [1.32, 5.63, 6.83], [11.56, 10.64, 10.1], [5.25, 0.21, 11.79], [0.92, 4.71, 4.14], [3.22, 10.82, 1.94], [7.7, 5.78, 12.2], [4.8, 9.91, 12.64], [14.42, 12.13, 6.04], [1.68, 3.76, 14.02], [0.12, 1.55, 8.32], [11.66, 7.52, 11.91], [10.89, 1.54, 0.53], [5.92, 10.68, 4.84], [8.15, 0.27, 11.48], [12.3, 7.41, 7.79], [1.88, 14.29, 11.95], [10.25, 8.83, 3.82], [2.87, 2.03, 2.38], [8.32, 6.11, 1.38], [12.38, 14.55, 8.49], [3.06, 1.66, 5.91], [0.52, 8.8, 14.39], [6.89, 9.52, 1.25], [0.21, 8.33, 6.47], [5.08, 12.49, 10.01], [13.0, 2.37, 3.99], [7.24, 11.35, 13.42], [0.44, 0.46, 5.69], [12.89, 5.17, 1.0], [13.64, 4.78, 10.53], [4.07, 1.09, 8.55], [12.07, 13.99, 11.35], [4.32, 8.48, 0.51], [7.97, 7.97, 9.14], [3.36, 4.17, 10.91], [10.85, 2.31, 8.76]], "Te": [[14.3, 12.46, 12.11], [10.83, 1.18, 5.35], [10.17, 5.92, 9.95], [2.07, 13.77, 9.22], [6.13, 10.09, 7.93], [9.71, 4.71, 14.02], [5.01, 6.02, 5.17], [10.49, 9.65, 7.65], [2.58, 11.68, 6.3], [7.92, 12.13, 10.71], [10.0, 10.8, 1.8], [7.3, 0.32, 5.07]]}}, "density": {"method": "The volume that VASP's r²SCAN+rVV10 gave after the learned potential's quench.", "known_error": "It was about 4% under the measured density in 32 chalcogenide glasses and films.", "g_per_cm3": 5.18}, "thermal_conductivity": {"method": "Calculated by the harmonic theory of Allen and Feldman, in r²SCAN+rVV10 without spin, by our plane-wave PAW DFT code. That relaxed the cell's atoms again at its volume, to 0.003 eV/Å, and found its force constants by perturbation theory, at 300 eV and Γ. They were interpolated to 4×4×4 wavevectors. The long-ranged forces of the Born charges are left out in this cell, where the filled and empty levels at that k-point, which may be a defect's, lie within 0.5 eV, and the levels there are smeared by 0.05 eV. A mode's diffusivity sums its couplings to the others by the heat flux, and we gave that sum's delta function a Gaussian's standard deviation of 0.38 meV, which is four spacings of the lower half of the modes. The modes have Bose–Einstein statistics, and the structure is frozen at every temperature. Anharmonicity, the long free paths of sound waves, any electrons' heat and a film's interfaces are left out.", "known_error": "It usually reads low, and it failed its check on changes. For about 35 chalcogenide glasses and films at room temperature, it gave a median of about 0.75 of the measured value, and 0.6 to 1.15 for eight in ten. Most bulk selenides read about 0.7, as did Ge₂Sb₂Te₅, the best-measured film, while one laboratory's films and two Te-rich glasses mostly read high. It followed the changes among bulk Ge–Ga–Se glasses, but among like tellurides it did worse than assuming none. Other temperatures are unchecked, and many such glasses soften or crystallise below 600 K.", "at_300_k_w_per_m_k": 0.161, "along_x_y_and_z_at_300_k_w_per_m_k": [0.156, 0.165, 0.162], "by_temperature_w_per_m_k": {"100 K": 0.146, "150 K": 0.155, "200 K": 0.158, "250 K": 0.16, "300 K": 0.161, "400 K": 0.162, "500 K": 0.162, "600 K": 0.163}}, "notes_on_the_results": {"remarks": ["1 of the 6 melts showed Bragg peaks at first, and ended amorphous only when cooled again, faster."]}, "run_times": ["r²SCAN+rVV10 relaxation, perturbation theory and Allen–Feldman sums in our DFT code (101 atoms): 973 s on 16 vCPUs (Intel Xeon)."]}